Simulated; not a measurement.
{"material": "amorphous N₄₀Si₃₆W₂₄", "nominal_atomic_percent": {"N": 40.0, "Si": 36.0, "W": 24.0}, "how_its_cells_were_made": "The learned potential PET-MAD-S 1.6 cooled 6 melts of about 100 atoms (starting temperature 3100 to 3300 K) at 68 to 73 K/ps, with its pressure corrected to DFT's, to 45% of their starting temperature, and then to 300 K in a few ps. VASP, in r²SCAN at one k-point, without spin, then relaxed each glass's atoms and volume at 0 K. Springs keep nitrogen atoms from pairing while a cell is hot, so a real melt might lose that nitrogen as gas. So fast a quench leaves more disorder than a real glass has, and the composition may really crystallise or unmix. A quench can leave far fewer Si–N bonds than a sputtered film has.", "caution": "Some of these results are doubtful; see the notes after them.", "cell": "Number 3 of 6. One cell's values scatter about the glass's.", "atoms_in_the_cell": {"N": 40, "Si": 36, "W": 24}, "structure": {"method": "A learned potential's quench, relaxed in r²SCAN by VASP.", "cubic_cell_side_angstrom": 10.999, "positions_angstrom": {"N": [[0.99, 0.7, 7.83], [1.59, 1.52, 4.91], [1.02, 6.91, 9.55], [10.81, 2.75, 7.03], [3.48, 3.56, 3.95], [1.09, 9.26, 4.86], [8.31, 4.35, 10.66], [0.18, 8.97, 7.52], [10.7, 8.52, 2.52], [9.83, 4.99, 8.44], [5.79, 7.3, 10.01], [2.86, 9.74, 6.98], [9.44, 2.33, 2.73], [2.7, 2.66, 6.72], [4.7, 7.81, 7.46], [10.88, 4.62, 10.98], [7.48, 0.75, 9.92], [9.92, 2.2, 9.72], [3.17, 2.9, 9.57], [9.33, 0.43, 7.63], [2.3, 9.43, 2.36], [6.15, 2.69, 2.27], [3.12, 8.06, 0.12], [4.34, 5.48, 10.18], [9.72, 5.14, 4.87], [1.46, 4.49, 8.45], [0.27, 0.18, 2.9], [1.74, 5.78, 4.64], [4.21, 4.66, 7.52], [9.38, 0.04, 0.83], [4.4, 1.09, 4.92], [3.81, 3.64, 1.16], [6.69, 4.88, 8.8], [7.76, 2.57, 7.36], [10.43, 5.85, 2.36], [2.87, 1.2, 2.52], [2.0, 9.74, 9.6], [9.52, 9.13, 9.52], [5.49, 2.25, 8.63], [1.17, 2.97, 2.46]], "Si": [[0.12, 4.44, 7.4], [10.49, 1.48, 8.27], [0.38, 7.19, 1.6], [5.85, 1.91, 5.52], [1.46, 10.06, 8.03], [6.92, 1.38, 8.4], [10.75, 8.74, 5.86], [9.73, 0.65, 2.42], [1.3, 1.44, 3.26], [2.72, 9.21, 5.4], [5.42, 4.23, 1.62], [4.33, 9.45, 7.98], [1.22, 1.83, 6.54], [6.14, 0.91, 2.28], [3.29, 10.77, 1.72], [1.53, 8.31, 10.4], [1.27, 5.26, 10.01], [2.82, 7.76, 1.87], [6.47, 10.64, 6.9], [6.62, 5.89, 5.58], [9.73, 3.92, 9.84], [4.5, 6.98, 0.17], [6.52, 10.32, 10.39], [4.42, 8.56, 3.98], [2.93, 2.93, 2.38], [7.41, 7.51, 1.62], [2.92, 3.67, 8.04], [3.19, 2.27, 5.12], [3.24, 4.22, 10.66], [4.26, 1.54, 9.57], [0.31, 5.68, 5.47], [0.84, 9.61, 3.18], [3.2, 5.36, 3.98], [9.26, 8.25, 3.46], [8.58, 1.29, 6.35], [8.75, 1.42, 10.88]], "W": [[6.81, 7.97, 4.07], [6.45, 3.93, 4.08], [8.36, 10.01, 4.91], [7.68, 8.01, 9.89], [8.4, 3.85, 5.72], [6.61, 5.45, 10.69], [9.23, 6.03, 0.6], [8.0, 6.15, 7.88], [8.9, 9.39, 7.59], [7.84, 10.09, 2.18], [7.97, 1.55, 4.04], [4.03, 10.17, 10.41], [4.96, 6.59, 2.57], [10.13, 7.33, 8.69], [9.05, 7.05, 5.66], [5.77, 10.65, 4.46], [10.51, 3.96, 1.94], [6.06, 3.84, 7.16], [6.55, 8.19, 6.67], [8.05, 3.53, 1.47], [9.67, 8.82, 0.44], [8.47, 5.68, 3.29], [5.14, 6.17, 8.33], [5.49, 9.49, 1.67]]}}, "density": {"method": "The volume that VASP's r²SCAN gave after the learned potential's quench.", "known_error": "Against 31 measured amorphous metals it was 3% high on average, and its root-mean-square error in a change was 9%.", "g_per_cm3": 7.47}, "resistivity": {"method": "Calculated by the Kubo–Greenwood formula, in r²SCAN without spin, by our plane-wave PAW DFT code, at 500 eV on a shifted 3×3×3 mesh. The formula's delta function is broadened to a half-width of 0.1 eV at 1/e of its height. The conductivity is averaged over the axes. The structure is VASP's relaxed one, with no thermal motion, so the temperature enters only by the Fermi function. Spin–orbit coupling, localisation beyond the cell, and a real sample's impurities, voids and surfaces are left out.", "known_error": "Our check covered only alloys that are at least half metal, which this isn't. One paper's six films of Ta, W or Mo, with over half Si and N, came out at 0.4 to 1.1 of their measured values.", "cautions": ["Some of these results are doubtful; see the notes after them."], "at_300_k_microohm_cm": 909.0, "at_other_broadenings_microohm_cm": {"0.05 eV": 1340.0, "0.2 eV": 943.0, "0.4 eV": 679.0}, "notes_on_the_results": {"cautions": ["In this cell, the program found no broadening at which the conductivity is level at 300 K.", "Halving or doubling the broadening changes it by over a fifth, so it isn't converged."]}}, "density_of_states": {"method": "Our sums over the same levels, in r²SCAN without spin, by our plane-wave PAW DFT code, each broadened by exp(−x²/s²) with s = 0.15 eV, and counting both spins.", "known_error": "It wasn't checked against measurements. A measured Sommerfeld coefficient is larger than the bare one, by the electrons' coupling to vibrations and spins.", "at_the_fermi_level_per_ev_and_atom": 0.18}, "notes_on_the_results": {"caution": ["Some or all of this alloy's cells have partly unmixed, into domains about as wide as a cell. So the values can depend on the cell's size, and needn't be a uniform glass's."]}, "run_times": ["r²SCAN ground state and Kubo–Greenwood sums in our DFT code (100 atoms): 123 s on 16 vCPUs (AMD EPYC)."]}